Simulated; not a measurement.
{"formula": "Ag2MnV2Se6", "space_group": "C2/m", "property": "electric field gradients and quadrupole couplings", "method": {"name": "r²SCAN", "program": "dft", "known_error": "In our tests on 74 crystals, none a known magnet or with a U, 83 quadrupole couplings lay typically 10% from the measured ones, but small ones can be far off, and in four salts with nearly degenerate d orbitals Fe's Mössbauer splittings were mostly 1.6 to 3 times too large."}, "notes": ["The gradients are for atoms at rest. Vzz is the tensor's principal value of largest size. A coupling is the size of eQVzz/h, for the isotope's tabulated quadrupole moment Q (Stone, IAEA, INDC(NDS)-0833, 2021). A site's number counts its element's sites in the structure's order.", "The gradients are those of the magnetic state, whose order, uneven filling of the orbitals or slight distortion can give a site a gradient or an asymmetry that the structure's symmetry forbids. Where it makes a site's atoms differ, the largest is given. An NQR line leaves out the hyperfine field of that order, which would split it.", "The remaining notes are on the crystal's structure and ground state.", "r²SCAN can give a metal moments that are too large, or that the real one lacks, and can choose the wrong order."], "caution": "Some of these results are doubtful; see the notes after them.", "structure": {"cell": {"a": 6.406, "b": 10.834, "c": 7.405, "beta": 94.22}, "sites": [["Ag", "4g", 0, 0.141, 0], ["Mn", "2c", 0, 0, 0.5], ["V", "4h", 0, 0.3551, 0.5], ["Se", "4i", 0.3457, 0, 0.7074], ["Se", "8j", 0.1448, 0.1694, 0.3188]], "relaxed_in": "r²SCAN", "starting_structure": "a calculated one from the Alexandria database"}, "values": {"sites": {"Ag": {"Vzz_1e21_V_per_m2": -17.6, "asymmetry": 0.06}, "Mn": {"Vzz_1e21_V_per_m2": 3.2, "asymmetry": 0.67, "isotope": "55Mn", "quadrupole_coupling_size_MHz": 25.6, "highest_NQR_line_MHz": 7.14}, "V": {"Vzz_1e21_V_per_m2": -0.57, "asymmetry": 0.38, "Vzz_axis": "at 40° to its shortest bond (to Se)", "isotope": "51V", "quadrupole_coupling_size_MHz": 0.717, "highest_NQR_line_MHz": 0.151}, "Se1": {"Vzz_1e21_V_per_m2": 19.1, "asymmetry": 0.28}, "Se2": {"Vzz_1e21_V_per_m2": -7.83, "asymmetry": 0.94}}}, "ground_state": {"method": "r²SCAN", "program": "dft", "energy_above_hull_meV_per_atom": 37, "magnetic_order": "ferromagnetic", "kind_of_order_is_decided_in_this_method": false}, "notes_on_the_results": {"notes": ["By Löwdin's projections, V's d orbitals hold 3.72 electrons, and dxy + dx²−y² − (dxz + dyz)/2 − dz² is +0.03, with z along the axis of Vzz. These counts move charge from anions to cations, so they compare only between sites with like neighbours, and to about 0.03 electron. A positive imbalance makes Vzz more positive, but uneven p orbitals, which aren't counted, often outweigh it.", "At Ag, Mn, Se1 and Se2, a coarser mesh of k-points may change the gradient by up to a quarter, or by 0.04 × 10²¹ V/m² where it is small.", "Where the asymmetry is near 1, Vzz's sign and axis say little.", "The remaining notes are on the crystal's structure and ground state.", "The magnetic order is undecided, since the lowest states are too close to rank with confidence.", "The ground state's bands, in r²SCAN, touch or overlap only slightly, and that functional can close a real gap."]}, "run_times": {"this_property": ["r²SCAN single point with electric field gradients, 2 runs (11 atoms, spin-polarised): 72 s (360 k-points) and 2.2 min (720 k-points) on 16 vCPUs (AMD EPYC).", "r²SCAN single point (11 atoms, 384 k-points, spin-polarised): 83 s on 16 vCPUs (AMD EPYC).", "Together these used 77 vCPU-minutes."]}}